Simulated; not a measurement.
{"formula": "ThGeO4", "space_group": "I4_1/amd", "property": "infrared spectrum", "method": {"name": "r²SCAN, from the harmonic vibrations at Γ and the Born charges", "program": "dft", "known_error": "In our tests of r²SCAN on 200 measured infrared and Raman lines of 41 crystals, half of the frequencies were within 1.6% and nine in ten within 7%, soft ones worst, but no intensity was compared with a measurement."}, "notes": ["By symmetry, the optical modes are 2A1g + 4B1g + B2g + 5Eg, seen in Raman spectra alone; 3A2u + 4Eu, seen in infrared spectra alone; and A1u + A2g + B1u + 2B2u, seen in neither.", "Only a few kinds of bond are examined in naming a mode's motion, so it may also stretch others.", "The lines are at their harmonic, transverse frequencies. Stability away from Γ wasn't calculated. Intensities are areas, averaged over directions and for a mole of the formula as it's written. A relative one has the largest as 100, and is null where symmetry forbids the line. Brackets give the direction of the field that is absorbed. Only the main shares of the kinetic energy are given.", "The values leave out spin–orbit coupling.", "The remaining notes are on the crystal's structure and ground state.", "The gap in r²SCAN is typically 20 to 30% too narrow, by our tests."], "values": {"infrared_active_lines": 7, "strongest_line_cm-1": 669, "its_intensity_km_per_mol": 2132, "total_intensity_km_per_mol": 5425, "highest_polar_longitudinal_frequency_cm-1": 832, "lines": [{"frequency_cm-1": 107, "symmetry": "B1u", "relative_intensity": null, "raman_active": false, "kinetic_energy": "O 100%", "motion": "turns GeO₄ groups"}, {"frequency_cm-1": 107, "symmetry": "Eg", "relative_intensity": null, "raman_active": true, "kinetic_energy": "Th 50%, Ge 33%, O 16%"}, {"frequency_cm-1": 113, "symmetry": "B1g", "relative_intensity": null, "raman_active": true, "kinetic_energy": "Th 93%"}, {"frequency_cm-1": 167, "symmetry": "Eg", "relative_intensity": null, "raman_active": true, "kinetic_energy": "O 61%, Th 33%"}, {"frequency_cm-1": 175, "symmetry": "Eu (⊥ c)", "relative_intensity": 31, "raman_active": false, "kinetic_energy": "Th 37%, O 33%, Ge 31%", "motion": "shifts GeO₄ groups"}, {"frequency_cm-1": 191, "symmetry": "A2g", "relative_intensity": null, "raman_active": false, "kinetic_energy": "O 100%", "motion": "turns GeO₄ groups"}, {"frequency_cm-1": 201, "symmetry": "B2g", "relative_intensity": null, "raman_active": true, "kinetic_energy": "O 100%", "motion": "bends GeO₄ groups"}, {"frequency_cm-1": 234, "symmetry": "A2u (∥ c)", "relative_intensity": 28, "raman_active": false, "kinetic_energy": "O 47%, Th 35%, Ge 18%", "motion": "shifts GeO₄ groups"}, {"frequency_cm-1": 235, "symmetry": "Eg", "relative_intensity": null, "raman_active": true, "kinetic_energy": "O 52%, Ge 33%, Th 15%", "motion": "stretches Th–O"}, {"frequency_cm-1": 242, "symmetry": "B1g", "relative_intensity": null, "raman_active": true, "kinetic_energy": "Ge 56%, O 38%", "motion": "shifts GeO₄ groups"}, {"frequency_cm-1": 281, "symmetry": "Eu (⊥ c)", "relative_intensity": 1, "raman_active": false, "kinetic_energy": "O 80%, Ge 20%"}, {"frequency_cm-1": 299, "symmetry": "Eu (⊥ c)", "relative_intensity": 36, "raman_active": false, "kinetic_energy": "O 85%", "motion": "stretches Th–O"}, {"frequency_cm-1": 321, "symmetry": "A1u", "relative_intensity": null, "raman_active": false, "kinetic_energy": "O 100%", "motion": "bends GeO₄ groups"}, {"frequency_cm-1": 369, "symmetry": "A1g", "relative_intensity": null, "raman_active": true, "kinetic_energy": "O 100%", "motion": "bends GeO₄ groups"}, {"frequency_cm-1": 392, "symmetry": "A2u (∥ c)", "relative_intensity": 23, "raman_active": false, "kinetic_energy": "O 53%, Ge 45%", "motion": "bends GeO₄ groups"}, {"frequency_cm-1": 397, "symmetry": "Eg", "relative_intensity": null, "raman_active": true, "kinetic_energy": "O 85%", "motion": "bends GeO₄ groups"}, {"frequency_cm-1": 446, "symmetry": "B1g", "relative_intensity": null, "raman_active": true, "kinetic_energy": "O 76%, Ge 24%", "motion": "bends GeO₄ groups"}, {"frequency_cm-1": 494, "symmetry": "B2u", "relative_intensity": null, "raman_active": false, "kinetic_energy": "O 100%", "motion": "bends GeO₄ groups"}, {"frequency_cm-1": 669, "symmetry": "Eu (⊥ c)", "relative_intensity": 100, "raman_active": false, "kinetic_energy": "O 85%", "motion": "stretches Ge–O antisymmetrically"}, {"frequency_cm-1": 705, "symmetry": "Eg", "relative_intensity": null, "raman_active": true, "kinetic_energy": "O 86%", "motion": "stretches Ge–O antisymmetrically"}, {"frequency_cm-1": 735, "symmetry": "A2u (∥ c)", "relative_intensity": 35, "raman_active": false, "kinetic_energy": "O 82%, Ge 18%", "motion": "stretches Ge–O antisymmetrically"}, {"frequency_cm-1": 766, "symmetry": "B1g", "relative_intensity": null, "raman_active": true, "kinetic_energy": "O 85%", "motion": "stretches Ge–O antisymmetrically"}, {"frequency_cm-1": 817, "symmetry": "B2u", "relative_intensity": null, "raman_active": false, "kinetic_energy": "O 100%", "motion": "stretches Ge–O symmetrically"}, {"frequency_cm-1": 827, "symmetry": "A1g", "relative_intensity": null, "raman_active": true, "kinetic_energy": "O 100%", "motion": "stretches Ge–O symmetrically"}]}, "structure": {"origin_choice": 2, "cell": {"a": 7.258, "c": 6.556}, "sites": [["Th", "4a", 0, 0.75, 0.125], ["Ge", "4b", 0, 0.25, 0.375], ["O", "16h", 0, 0.0682, 0.1981]], "relaxed_in": "r²SCAN", "starting_structure": "a measured one from the Crystallography Open Database"}, "ground_state": {"method": "r²SCAN", "program": "dft", "energy_above_hull_meV_per_atom": 0, "magnetic_order": "none"}, "notes_on_the_results": {"notes": ["The Born charges, as means over directions and each element's atoms, are 5.60 for Th, 3.56 for Ge and −2.29 for O. A line's dipole needn't follow from the mean Born charges, since their principal values run from −3.46 to −1.10 for O."]}, "run_times": {"this_property": ["r²SCAN DFPT Γ-point phonons, permittivity and Born charges with their ground state (12 atoms, 4×4×4 k-mesh, further k-points of its own for the field's response): 44 s on 4 vCPUs (Intel Xeon 6975P-C)."]}}